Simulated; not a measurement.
{"formula": "Zn4TeSe3", "space_group": "P-43m", "property": "barrier to an atom's migration", "of": {"atom": "Se", "mechanism": "interstitial", "path": "the easiest"}, "method": {"name": "r²SCAN+rVV10 in a supercell, on paths from nudged elastic bands in the learned potential PET-MAD", "program": "The DFT code, with UPET 0.3.1 and ASE 3.30 for the paths", "known_error": "For insulators' own interstitials we have compared only four barriers with measurements, and plain r²SCAN was 0.2 to 0.4 eV too low for F in three fluorites, and 0.06 for Ag in AgBr."}, "notes": ["The barrier is the least energy, above the lowest form of one isolated interstitial, at which the hops that were found join into an endless path. The energy to make the interstitial, its binding to other defects, and zero-point motion are left out.", "The supercell has 64 atoms and repeats every 11.5 Å, with the crystal's lattice held. The supercell is neutral, but its interstitial may pass charge to the crystal's bands, and a real one may be charged.", "The potential's own values, the hops' lengths and the size corrections come from structures that the learned potential PET-MAD relaxed and DFT didn't. The potential was trained on r²SCAN.", "Each energy has its own size correction, for the strain between the defect and its periodic copies, which the potential finds in a cell of 256 atoms.", "For such a defect a potential can be much farther from DFT than for a simple ion in a salt.", "Fixed settings of the search for hops, unless a run says otherwise: BFGS relaxes the defect's forms to 0.015 eV/Å or for 150 steps, whichever comes first. A band starts with 5 to 9 images between its ends, and has springs of 1 eV/Å² and the improved tangent. FIRE moves it to 0.3 eV/Å or for 25 steps, and then, with its top image climbing and looser limits for the others, to 0.04 eV/Å or for 80 steps. A band that passes a resting place is split there. A top image that hasn't settled is then moved on its own, by BFGS. A hop is given up if its ends relax to other places, if over 0.12 eV/Å is left on its top image, or if an atom jumps over 2.2 Å between images. In a larger cell BFGS relaxes each form and saddle to 0.01 eV/Å or for 110 steps, with a saddle kept from moving along its band. Any band still running 120 minutes into the search is stopped, and so is any relaxation at 180 minutes.", "Fixed settings of DFT's correction of a hop: it takes up to 10 quasi-Newton steps, which start from the potential's force constants and move no atom over 0.2 Å. They end once the next is predicted to change the energy by under 0.02 eV, or 0.06 after the last that is allowed, and that change is added. A saddle whose first forces reach 0.15 eV/Å (rms) is also tested by a step off it, if any step is left.", "The values leave out spin–orbit coupling.", "The remaining notes are on the crystal's structure and ground state.", "The gap in r²SCAN+rVV10 is typically 20 to 30% too narrow, by our tests.", "With spin–orbit coupling a gap in r²SCAN+rVV10 is usually too narrow, so it needn't be nearer the real one than the gap without."], "caution": "Some of these results are doubtful; see the notes after them.", "structure": {"cell": {"a": 5.754}, "sites": [["Zn", "4e", 0.2591, 0.2591, 0.2591], ["Te", "1a", 0, 0, 0], ["Se", "3c", 0, 0.5, 0.5]], "relaxed_in": "r²SCAN+rVV10", "starting_structure": "an ordered model of a disordered alloy, made by putting other elements into a structure from the Materials Project or the Crystallography Open Database and relaxing it with the learned potential PET-OMat"}, "values": {"barrier_eV": 0.74, "path_crosses_the_crystal": "in all three directions", "hops_calculated_in_DFT": [{"between": "form A and form A", "atoms_move_by_Å": [1.93, 1.22, 1.22], "saddle_above_the_lowest_form_eV": 0.74}, {"between": "form A and form A", "atoms_move_by_Å": [1.97, 1.22, 1.22], "saddle_above_the_lowest_form_eV": 0.74}], "neighbours_of_the_atom_that_moves_farthest": {"at_the_limiting_saddle": "1 Zn at 2.29 Å and 2 Se at 2.57 Å", "nearest_other_atom_there": "Zn at 2.97 Å", "nearest_Zn_there_had_they_not_moved": "1.56 Å"}, "size_correction_in_the_barrier_eV": 0.02, "by_the_learned_potential_alone": {"barrier_eV": 0.61, "energies_along_the_limiting_hop_without_size_correction_eV": [0.01, 0.16, 0.46, 0.58, 0.49, 0.18, 0.01], "limiting_hop_bows_by_Å": 0.3}}, "ground_state": {"method": "r²SCAN+rVV10", "program": "dft", "energy_above_hull_meV_per_atom": 20, "magnetic_order": "none"}, "notes_on_the_results": {"notes": ["As the potential relaxes it, without DFT, the interstitial can rest in several forms. Form A is a pair of Se atoms 2.32 Å apart, in place of one on a site of Se. Form B, which is 0.40 eV higher, is a pair of Se atoms 2.40 Å apart, in place of one on a site of Se. Form C, which is 0.82 eV higher, is at (0.06, 0.15, 0.78), with 2 Zn at 2.30 to 2.67 Å and 1 Te at 2.53 Å (1 atom of Te has moved 1.1 Å).", "For the lowest interstitial and the other saddle, DFT's energy is that of a structure which the potential relaxed and DFT didn't, since DFT's forces on it were already small. The path that was followed crosses the crystal along ⟨110⟩. With other hops, which only the potential followed here and puts no higher than the limiting one, a path crosses the crystal in all three directions.", "The interstitial and the saddle were both started with a spin, and ended with none.", "On the potential's interstitial and saddle, r²SCAN+rVV10 found forces of 0.05 eV/Å (rms). Relaxing the saddle in r²SCAN+rVV10 moved atoms by up to 0.09 Å. That took 1 step for the saddle.", "Joining hops into one network in all three directions takes 0.74 eV, by a calculation that rests partly on structures which only the potential relaxed.", "In the supercell the potential has 0.58 eV for the saddle that limits its own easiest path, and on the same structures, with no atom moved, a second potential, PET-OMat, has 0.44 eV.", "The search follows a limited number of forms and hops, and can miss a lower path. Of 13 candidate hops, 6 were followed to a saddle, and 2 of those proved to be several hops in a row."]}, "run_times": {"this_property": ["The learned potential PET-MAD, relaxations and nudged elastic bands for an interstitial's hops (65 atoms, at least 6 paths, minima and saddles relaxed again with 257 atoms): 4.6 min on 16 vCPUs (Intel Xeon).", "The learned potential PET-MAD, finite-difference Hessian to precondition DFT's steps, 3 runs (65 atoms): 47 to 83 s each on 4 vCPUs, summing to 3.2 min.", "r²SCAN+rVV10 single point, 4 runs (65 atoms, 1 k-point, spin-polarised): 25 to 28 s each on 16 vCPUs (AMD EPYC), summing to 1.8 min.", "Together these used 1.9 vCPU-hours."]}}